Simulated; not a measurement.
{"formula": "Pb2O3", "space_group": "Pmn2_1", "property": "relaxed structure and formation energy", "method": {"name": "r²SCAN", "program": "dft", "known_error": "On oxides and halides in our tests, it missed measured formation enthalpies by 0.07 eV per atom and volumes by 1% on average. Its competing phases and elements may have used any of our builds. Put on one zero, their energies agreed within 0.13 meV per atom in nine of ten, but about one magnetic run in fifty ended in another state."}, "notes": ["A learned potential took the relaxation's first steps, and DFT finished it. No distortion of lower symmetry was looked for, except any that an order of spins or orbitals brings, so the crystal may be unstable against one.", "The values with spin–orbit coupling rest on a further run, with no atom moved. All the others leave it out. In our tests on four compounds of Pb, formation energies lay 0.12 eV per atom below measured enthalpies on average without the coupling, and 0.03 below with it.", "The hull is built from a list of measured and predicted phases of these elements, in the same method. Most of those were relaxed by a learned potential and then loosely by DFT, which in a few left the potential's cell as it was.", "Without spin–orbit coupling, which lowers free atoms of Tl, Pb, Bi and Po, the cohesive energy is too high.", "A label such as Pb1 counts that element's sites, in the structure's order.", "The formation energy is relative to fcc Pb and O₂ molecules.", "The relaxed crystal is itself among the listed phases, one from the Materials Project."], "caution": "Some of these results are doubtful; see the notes after them.", "structure": {"cell": {"a": 3.529, "b": 7.31, "c": 5.673}, "sites": [["Pb", "2a", 0, 0.0997, 0], ["Pb", "2a", 0, 0.386, 0.4788], ["O", "2a", 0, 0.4066, 0.0392], ["O", "2a", 0, 0.8537, 0.2573], ["O", "2a", 0, 0.8619, 0.7504]], "relaxed_in": "r²SCAN", "before_relaxation": {"source": "a calculated one from the Alexandria database", "space_group": "Pmn2_1", "cell": {"a": 3.571, "b": 7.431, "c": 5.757}, "sites": [["Pb", "2a", 0, 0.1006, 0], ["Pb", "2a", 0, 0.3864, 0.4762], ["O", "2a", 0, 0.4086, 0.042], ["O", "2a", 0, 0.8532, 0.2563], ["O", "2a", 0, 0.8611, 0.752]]}}, "values": {"formation_energy_eV_per_atom": -1.012, "energy_above_hull_meV_per_atom": 93, "cohesive_energy_eV_per_atom": 3.84, "band_gap_eV": 0.43, "gap_is_direct": false, "least_direct_gap_eV": 0.76, "density_g_per_cm3": 10.49, "volume_Å3_per_atom": 14.64, "magnetic_order": "none", "formation_energy_with_spin_orbit_eV_per_atom": -0.903, "band_gap_with_spin_orbit_eV": 0.42, "least_direct_gap_with_spin_orbit_eV": 0.75, "dimensions_of_bonding": 3, "is_polar": true, "nearest_neighbours_Å": {"Pb–O": 2.24}, "neighbours": {"Pb1": "7 O at 2.24 to 2.32 Å", "Pb2": "7 O (3 at 2.35 to 2.50 and 4 at 2.84 to 2.95 Å) [1 more O at 3.18 Å]", "O1": "4 Pb (1 at 2.25, 2 at 2.35 and 1 at 2.50 Å)", "O2": "5 Pb (2 at 2.26, 1 at 2.32 and 2 at 2.95 Å)", "O3": "5 Pb (1 at 2.24, 2 at 2.28 and 2 at 2.84 Å)"}, "shortest_distances_of_other_pairs_Å": {"Pb–Pb": 3.43}, "lowest_mixture_of_other_formulas": [{"formula": "Pb3O4", "space_group": "P4_2/mbc", "share_of_atoms": 0.7, "formation_energy_eV_per_atom": -1.166, "structure_is_from": "the Materials Project"}, {"formula": "PbO2", "space_group": "P4_2/mnm", "share_of_atoms": 0.3, "formation_energy_eV_per_atom": -0.964, "structure_is_from": "the Materials Project"}], "energy_above_that_mixture_meV_per_atom": 93}, "measured": ["Measured on Pb2O3 (P21/c): density 10.05 g/cm³ (298 K).", "Measured on Pb2O3 (monoclinic, P21/c): density 10.05 g/cm³.", "Measured on Pb2O3 (P21/c): formation enthalpy -491.7 kJ/mol (298 K).", "Measured on Pb2O3 (P21/c): volume 15.28 Å³/atom (diffraction)."], "notes_on_the_results": {"notes": ["With a gap as narrow as this crystal's, r²SCAN can put the wrong valley lowest, as it does in Ge.", "Through its 7 O, Pb1 shares a face with 1 Pb, edges with 9 Pb, and corners with 6 Pb. Through its 7 O, Pb2 shares faces with 3 Pb, edges with 3 Pb, and corners with 10 Pb.", "Another structure of this formula, one from the Materials Project in space group P2_1/c, lies 85 meV per atom below the crystal. That structure has a formation energy of −1.097 eV per atom and 15.6 Å³ per atom, and is listed with 20 atoms in its primitive cell. On its own mesh of k-points, that structure's gap is 1.4 eV in r²SCAN. The Materials Project or the COD lists a sample in that space group.", "No moments survive from a start with parallel spins.", "The band gap is indirect, from a point near k = (0.25, 0.03, 0.5) to the zone-boundary point k = (0, 0.5, 0). The least direct gap lies at the zone-boundary point k = (0, 0.5, 0). Here k is in the reciprocal axes of the conventional cell.", "In r²SCAN, a gap as narrow as this crystal's is often half the real one, or less."]}, "run_times": {"relaxation_and_ground_state": ["The learned potential PET-MAD, first guess at the structure, which DFT may not use (10 atoms): 18 s on 4 vCPUs (AMD EPYC).", "r²SCAN single point, 3 runs (10 atoms): from 9 s (90 k-points) to 20 s (280 k-points) on 4 vCPUs (AMD EPYC), summing to 44 s.", "r²SCAN relaxation (10 atoms, 120 k-points, 7 steps): 19 s on 4 vCPUs (AMD EPYC).", "r²SCAN single point with band energies (10 atoms, 144 k-points, bands at 175 k-points): 8 s on 16 vCPUs (AMD EPYC).", "r²SCAN single point with band energies, 2 runs (10 atoms, 144 k-points): 10 s (bands at 10 k-points) and 13 s (bands at 21 k-points) on 4 vCPUs (AMD EPYC).", "r²SCAN+SOC single point with band energies (10 atoms, 90 k-points, bands at 14 k-points): 10 s on 16 vCPUs (AMD EPYC).", "Together these used 12 vCPU-minutes."]}}